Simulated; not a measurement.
{"formula": "Sr2Mg2P3", "space_group": "C2/m", "property": "Seebeck coefficient against doping and temperature", "of": {"carriers": "holes"}, "method": {"name": "Boltzmann equation at a constant relaxation time, on r²SCAN's bands with spin–orbit coupling", "program": "The DFT code and BoltzTraP2 26.3.1", "known_error": "In our tests on 18 doped crystals with gaps under 1 eV in r²SCAN, it missed 76 measured coefficients by 24 μV/K in the median, and nine in ten by under 100. Our checks add no k-points between the lines that a note describes, so a value can occasionally be off by several times what they show, above all where many bands cross near an edge, as in a supercell."}, "notes": ["Each mass is that of one parabolic band with as many holes and the same conductivity or Seebeck coefficient. Those are of the holes alone, and count the undoped crystal's own among them.", "While one sign of carrier conducts, the coefficient depends on how the relaxation time changes with energy, and not on its length. The second set of values has scattering in proportion to the density of states, which in doped crystals missed measurements by more, nearly always falling short, and sometimes had the wrong sign.", "The highest power factor is sought among the dopings of 10¹⁷ to 10²¹ per cm³ that give the coefficient the carriers' own sign, and leave the Fermi level within 0.5 eV of the gap.", "Doping only moves the Fermi level in the static crystal's bands, which is crude at 10²¹ per cm³. Phonon drag and polarons are left out, and whether the crystal can be so doped or so heated isn't calculated."], "caution": "Some of these results are doubtful; see the notes after them.", "structure": {"cell": {"a": 16.12, "b": 4.31, "c": 12.034, "beta": 126.3}, "sites": [["Sr", "4i", 0.1151, 0, 0.4643], ["Sr", "4i", 0.2285, 0, 0.8295], ["Mg", "4i", 0.0883, 0, 0.1552], ["Mg", "4i", 0.4604, 0, 0.1834], ["P", "4i", 0.1152, 0, 0.9633], ["P", "4i", 0.3481, 0, 0.6992], ["P", "4i", 0.4326, 0, 0.3856]], "relaxed_in": "r²SCAN", "starting_structure": "a calculated one from the Alexandria database"}, "values": {"net_doping_per_cm3": [1e+18, 1e+19, 1e+20, 1e+21], "seebeck_coefficient_microvolt_per_K": {"300 K": [510, 314, 139, 14], "600 K": [588, 397, 205, 30], "900 K": [165, 413, 238, 48]}, "seebeck_coefficient_with_scattering_by_density_of_states_microvolt_per_K": {"300 K": [453, 258, 93, 28], "600 K": [543, 354, 171, 42], "900 K": [124, 384, 218, 50]}, "seebeck_coefficient_by_axis_microvolt_per_K": {"best conducting": {"300 K": [513, 318, 143, 17], "600 K": [597, 405, 213, 35], "900 K": [234, 425, 246, 50]}, "second": {"300 K": [498, 303, 125, -34], "600 K": [558, 369, 172, -38], "900 K": [-79, 359, 196, -13]}, "third": {"300 K": [498, 300, 109, -64], "600 K": [529, 355, 156, -13], "900 K": [-47, 323, 196, 184]}}, "conductivity_over_relaxation_time_1e18_per_ohm_m_s": {"300 K": [0.04, 0.4, 3.7, 23], "600 K": [0.035, 0.34, 3.3, 22], "900 K": [0.087, 0.31, 2.9, 20]}, "conductivity_over_relaxation_time_by_axis_1e18_per_ohm_m_s": {"best conducting": {"300 K": [0.094, 0.93, 8.8, 64], "600 K": [0.084, 0.83, 8.1, 61], "900 K": [0.2, 0.78, 7.4, 57]}, "second": {"300 K": [0.022, 0.22, 1.9, 4.0], "600 K": [0.016, 0.16, 1.4, 3.9], "900 K": [0.046, 0.13, 1.1, 3.6]}, "third": {"300 K": [0.0057, 0.056, 0.46, 0.52], "600 K": [0.004, 0.038, 0.33, 0.59], "900 K": [0.013, 0.03, 0.24, 0.95]}}, "undoped_seebeck_coefficient_microvolt_per_K": {"600 K": -38, "900 K": -26}, "undoped_seebeck_coefficient_with_scattering_by_density_of_states_microvolt_per_K": {"600 K": -124, "900 K": -55}, "undoped_seebeck_coefficient_by_axis_microvolt_per_K": {"best conducting": {"600 K": 61, "900 K": 52}, "second": {"600 K": -351, "900 K": -270}, "third": {"600 K": -84, "900 K": -162}}, "undoped_conductivity_over_relaxation_time_1e18_per_ohm_m_s": {"600 K": 0.0043, "900 K": 0.082}, "undoped_conductivity_over_relaxation_time_by_axis_1e18_per_ohm_m_s": {"best conducting": {"600 K": 0.0092, "900 K": 0.18}, "second": {"600 K": 0.0028, "900 K": 0.05}, "third": {"600 K": 0.00083, "900 K": 0.014}}, "undoped_carriers_of_each_sign_per_cm3": {"600 K": 5.9e+16, "900 K": 1.3e+18}, "fermi_level_below_the_valence_band_top_eV": {"300 K": [-0.09, -0.03, 0.05, 0.28], "600 K": [-0.24, -0.12, 0.02, 0.29], "900 K": [-0.35, -0.22, -0.03, 0.28]}, "conductivity_mass_in_electron_masses": {"300 K": [0.7, 0.7, 0.76, 1.2], "600 K": [0.82, 0.82, 0.86, 1.3], "900 K": [0.93, 0.93, 0.97, 1.4]}, "seebeck_mass_in_electron_masses": {"300 K": [1.1, 1.1, 1.2, 0.45], "600 K": [1.1, 1.1, 1.1, 0.5], "900 K": [0.99, 0.98, 0.95, 0.54]}, "highest_power_factor_over_relaxation_time_1e10_W_per_m_K2_s": {"300 K": 7.2, "600 K": 14, "900 K": 18}, "doping_at_that_power_factor_per_cm3": {"300 K": 1e+20, "600 K": 2e+20, "900 K": 2e+20}, "seebeck_coefficient_at_that_power_factor_microvolt_per_K": {"300 K": 141, "600 K": 168, "900 K": 180}, "gap_of_these_bands_eV": 0.75}, "ground_state": {"method": "r²SCAN", "program": "dft", "energy_above_hull_meV_per_atom": 32, "magnetic_order": "none"}, "notes_on_the_results": {"notes": ["The undoped crystal's own electrons and holes change the coefficient by 10 μV/K or more up to 10¹⁹ per cm³ at 900 K, and the second set's often at heavier doping and lower temperature too. Those values hang on the gap, and on giving electrons and holes the same relaxation time. r²SCAN usually makes a gap too narrow. HSE06 gives these bands a gap of 1.10 eV.", "The bands have a gap of 0.75 eV, against a gap of 0.75 eV without spin–orbit coupling.", "Within 0.3 eV of their top, the valence bands have maxima at the zone-boundary point k = (1, 0, 0) (one valley). Here k is in the reciprocal axes of the conventional cell. Valleys with a barrier of under 15 meV between them count as one. Where two bands cross, the interpolation can make the crossing look like a valley.", "The sums count the calculated bands' states within 1.2 eV of the band edges, with BoltzTraP2's limit on the Fermi function's argument (fd._FD_XMAX) set to 60. For the second set, our script finds the mean squared velocity at each energy in bins of 0.005 meV, on up to eight randomly shifted k-meshes.", "BoltzTraP2 interpolated the bands from 495 k-points that symmetry leaves distinct, and misses further points near the edges by about 1 meV. The crystal's lattice planes lie up to 9.7 Å apart, so each k-point near a band edge was put on a line of 12 across the zone, at right angles to those planes. As a check, the sums were repeated with lines of half as many, and with a Fourier series that is smoother from one line to the next, each time with other random shifts. That changes the given tables of Seebeck coefficients and conductivities by 5% or less, with a coefficient's size taken as at least 86 μV/K and at most 500.", "The undoped values hang on the gap, and the coefficient above all on the assumption that electrons and holes have the same relaxation time. At 600 K they hold only for a perfect crystal, since a real one's defects can outnumber so few carriers. At 300 K so few carriers cross the gap that they aren't given.", "The values without an axis are for grains of all orientations side by side. In so low a symmetry the axes are the conductivity's principal ones, which are found anew at each doping and temperature. It can conduct under 5% as well along the third as it does at best, so the coefficient there is of little use, and a few carriers of the other sign can set it.", "The remaining notes are on the crystal's structure and ground state.", "At its size, the gap in r²SCAN is typically 20 to 40% too narrow, by our tests, and can be under half the real one."]}, "run_times": {"this_property": ["r²SCAN+SOC single point with band energies, 3 runs (14 atoms, 81 k-points): from 22 s (bands at 36 k-points) to 71 s (bands at 95 k-points) on 16 vCPUs (Intel Xeon), summing to 2.3 min.", "r²SCAN+SOC single point with band energies, 2 runs (14 atoms, 81 k-points): 2.0 min (bands at 144 k-points) and 7.7 min (bands at 145 k-points) on 16 vCPUs (Intel Xeon).", "BoltzTraP2, band interpolation and Boltzmann transport, 3 runs (14 atoms, 8 bands): from 11 s (495 irreducible k-points) to 13 s (390 irreducible k-points) on 4 vCPUs (AMD EPYC), summing to 36 s.", "BoltzTraP2, band interpolation and search for valleys (14 atoms, 8 bands, 212 irreducible k-points): 3 s on 4 vCPUs (AMD EPYC).", "Together these used 3.3 vCPU-hours."]}}